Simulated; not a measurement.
{"formula": "Sr2TbRuO6", "space_group": "P2_1/c", "property": "lattice thermal conductivity", "of": {"temperature_K": 300}, "method": {"name": "the phonons' Boltzmann equation with three-phonon, four-phonon and isotope scattering but none by spins, and wave-like tunnelling between branches, on forces from r²SCAN", "program": "Our DFT code, phono3py 4.13 and FourPhonon 1.3, with our own scripts for the force constants", "known_error": "In our test of r²SCAN near 300 K on 44 crystals that are bonded in three dimensions, it lay typically 13% above single crystals' measured values and 50% above polycrystals', and one in ten was off by a factor of 2. None of those was a metal or a magnet, or held hydrogen."}, "notes": ["The conductivity is a mean over directions, for the perfect lattice as it is at 0 K, whether or not that survives to this temperature.", "The force constants were fitted to the forces in 70 randomly displaced supercells, with Born charges found by perturbation theory in our DFT code with PBEsol+U, on the crystal as relaxed in that, with a U of 3.5 eV on Ru.", "The forces are those of the antiferromagnetic state that was calculated, at 0 K. Heat that the spins carry is left out, and so is their scattering of phonons. That scattering would lower the lattice's part, above all where the spins are disordered. In our test at 300 K, MnF₂, MnO and MnTe, and NiO and Fe₂O₃ with a U, came out at 0.7 to 1.4 times their measured conductivities, but Cr₂O₃ at 3.4 times.", "The strongest bonds set the cubic forces' share, which says little of a loosely held atom.", "The carriers' medians are weighted by the heat that each mode carries, and that of the free path needn't be the product of the other two. These medians follow whichever modes still carry the heat, so more scattering can raise them.", "Branches are counted from the lowest at each wavevector.", "The phonons' mesh has 405 wavevectors, and a listed mode's share of the heat is that of all its equivalent wavevectors together. The modes nearest Γ also stand for the longer waves that the mesh misses, so their shares, and those of the lowest frequencies, depend on the mesh.", "Tunnelling between branches is in the conductivity, and is left out of the shares of the heat and of the medians.", "The 4f levels of Tb, which scatter phonons and hold heat in a real crystal, are left out.", "An element's sites are numbered in the order in which the structure lists them.", "The heat capacity and the diffusivity too are the vibrations' alone.", "Wavevectors q are in the reciprocal axes of the conventional cell.", "Our tests of these vibrations against measurement had no crystal with a partly filled 4f shell in the core.", "The remaining notes are on the crystal's structure and ground state.", "Tb is calculated as trivalent, with its 4f electrons held in the core, so their moment and levels are left out. Its PAW file is pslibrary's, regenerated with an added f projector that was set by agreement with VASP.", "Tb's filled 4f level can really lie above the anions' bands, and narrow the gap greatly.", "r²SCAN can choose the wrong magnetic order, or give one to a crystal that really has none."], "caution": "The crystal's structure or ground state is in some doubt; see the notes after the results.", "values": {"conductivity_W_per_m_K": 3.1, "conductivity_by_axis_W_per_m_K": {"a": 3.0, "b": 3.0, "c": 3.0}, "principal_conductivities_W_per_m_K": [2.9, 3.0, 3.4], "isotopically_pure_conductivity_W_per_m_K": 3.1, "conductivity_in_100_nm_grains_W_per_m_K": 2.3, "conductivity_by_axis_within_one_100_nm_grain_W_per_m_K": {"a": 2.3, "b": 2.3, "c": 2.3}, "frequency_below_which_heat_is_carried_in_100_nm_grains_cm-1": {"50%": 68, "90%": 197}, "percent_of_heat_by_the_lowest_three_branches_in_100_nm_grains": 56, "lattice_thermal_diffusivity_mm2_per_s": 1.3, "isochoric_heat_capacity_MJ_per_m3_K": 2.46, "heat_carriers": {"median_free_path_nm": 24, "median_speed_km_per_s": 2.8, "median_lifetime_ps": 8.1, "percent_of_heat_capacity_that_carries_half_the_heat": 0.53}, "frequency_below_which_heat_is_carried_cm-1": {"50%": 60, "90%": 164}, "percent_of_heat_by_frequency_cm-1": {"0 to 50": 41, "50 to 100": 32, "100 to 150": 14, "150 to 200": 7, "200 to 250": 2, "250 to 300": 1, "over 300": 4}, "percent_of_heat_by_branch": {"1": 22, "2": 21, "3": 24, "4": 2, "5": 3, "6": 1, "7 to 60": 28}, "modes_that_carry_the_most_heat": [{"branch": 3, "at": "q = (0, 1/9, 0)", "equivalent_wavevectors": 2, "frequency_cm-1": 37, "speed_km_per_s": 5.7, "lifetime_ps": 23, "percent_of_heat": 3.4}, {"branch": 3, "at": "q = (1/9, 0, 0)", "equivalent_wavevectors": 2, "frequency_cm-1": 45, "speed_km_per_s": 5.5, "lifetime_ps": 20, "percent_of_heat": 3.3}, {"branch": 3, "at": "q = (1/9, 0, −1/5)", "equivalent_wavevectors": 2, "frequency_cm-1": 44, "speed_km_per_s": 5.7, "lifetime_ps": 20, "percent_of_heat": 3.3}, {"branch": 3, "at": "q = (0, 1/9, 1/5)", "equivalent_wavevectors": 4, "frequency_cm-1": 62, "speed_km_per_s": 5.7, "lifetime_ps": 11, "percent_of_heat": 3.0}, {"branch": 3, "at": "q = (1/9, 1/9, −1/5)", "equivalent_wavevectors": 4, "frequency_cm-1": 60, "speed_km_per_s": 5.7, "lifetime_ps": 10, "percent_of_heat": 2.9}, {"branch": 3, "at": "q = (0, 0, 1/5)", "equivalent_wavevectors": 2, "frequency_cm-1": 52, "speed_km_per_s": 6.1, "lifetime_ps": 14, "percent_of_heat": 2.8}, {"branch": 3, "at": "q = (1/9, 1/9, 0)", "equivalent_wavevectors": 4, "frequency_cm-1": 63, "speed_km_per_s": 5.7, "lifetime_ps": 8.7, "percent_of_heat": 2.4}, {"branch": 2, "at": "q = (0, 1/9, 0)", "equivalent_wavevectors": 2, "frequency_cm-1": 24, "speed_km_per_s": 3.7, "lifetime_ps": 37, "percent_of_heat": 2.2}], "heat_capacity_weighted_anharmonic_linewidth_percent_of_frequency": 2.9, "cubic_forces_at_classical_thermal_displacements_percent_of_harmonic": 15, "four_phonon_percent_of_heat_carrying_phonons_scattering": 10, "tunnelling_percent_of_conductivity": 13}, "structure": {"cell": {"a": 5.777, "b": 5.828, "c": 9.99, "beta": 124.94}, "sites": [["Sr", "4e", 0.259, 0.0357, 0.7507], ["Tb", "2a", 0, 0, 0], ["Ru", "2d", 0.5, 0, 0.5], ["O", "4e", 0.1931, 0.019, 0.2677], ["O", "4e", 0.2703, 0.698, 0.0386], ["O", "4e", 0.3459, 0.23, 0.0408]], "relaxed_in": "r²SCAN", "starting_structure": "a measured one from the Crystallography Open Database"}, "ground_state": {"method": "r²SCAN", "program": "our DFT code", "energy_above_hull_meV_per_atom": 0, "magnetic_order_without_4f_moments": "antiferromagnetic"}, "notes_on_the_results": {"notes": ["The direction of the lowest principal value lies 22° from a.", "The conductivity would be 10% higher without four-phonon scattering, and unchanged in the relaxation-time approximation.", "Our own correction for the longest sound waves, which phono3py's mesh samples poorly, gives 15% of the conductivity.", "The grains' walls are taken to scatter every phonon. The conductivity in grains includes 0.40 W/(m K) of tunnelling, which was calculated again with the walls' scattering added to the modes' widths. The values by axis within one grain include tunnelling.", "Tunnelling isn't calculated again for the mean values without four-phonon scattering and with one isotope of each element, but is held at 0.40 W/(m K).", "By the fitted force constants, the lowest optical mode at Γ is 82 cm⁻¹, with 43% of its kinetic energy on Sr, 36% on Tb and 11% on O; and the lowest mode of the waves that double the cell, at q = (1/2, 0, 0), is 55 cm⁻¹, with 45% of its kinetic energy on Sr, 31% on Tb and 25% on O (14% on O1). A mode can be low because its atoms are heavy, so these shares needn't show which atom is held most loosely.", "A separate calculation of its harmonic spectrum, by frozen waves, found no imaginary mode at its own wavevectors.", "The remaining notes are on the crystal's structure and ground state.", "Without a U, the gap in r²SCAN of a compound with moments on an open d shell can be several times too narrow.", "The ground state leaves out spin–orbit coupling, which is strong on Ru, and can change or remove the moments, and with them the order and any gap."]}, "run_times": {"this_property": ["Drawing of randomly displaced supercells: 2 s on 4 vCPUs (AMD EPYC).", "Our DFT code, r²SCAN single point, 74 runs (spin-polarised): from 16 s (60 atoms, 2×2×2 k-mesh) to 88 s (100 atoms, 12 k-points) on 16 vCPUs (AMD EPYC), summing to 46 min.", "Our DFT code, PBEsol+U single point (20 atoms, 36 k-points, spin-polarised): 30 s on 4 vCPUs (AMD EPYC).", "Our DFT code, PBEsol+U single point (20 atoms, 150 k-points, spin-polarised): 32 s on 16 vCPUs (AMD EPYC).", "Our DFT code, PBEsol+U relaxation (20 atoms, 36 k-points, spin-polarised, 6 steps): 48 s on 16 vCPUs (AMD EPYC).", "Our DFT code, PBEsol+U single point with band energies, 2 runs (20 atoms, 150 k-points, spin-polarised): 33 s (bands at 29 k-points) and 46 s (bands at 147 k-points) on 16 vCPUs (AMD EPYC).", "Our DFT code, PBEsol+U DFPT permittivity and Born charges with their ground state (20 atoms, 90 k-points, 360-point k-mesh for the field's response in a reduced basis, spin-polarised): 5.7 min on 32 vCPUs (AMD EPYC).", "phono3py and FourPhonon, phonon Boltzmann transport with three-phonon scattering and randomly sampled four-phonon processes, after a fit of force constants to given forces (20 atoms, 405 three-phonon q-points): 5.6 min on 16 vCPUs (AMD EPYC).", "Together these used 18 vCPU-hours."]}}